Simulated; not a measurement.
{"material": "amorphous Fe₈₂Nb₁₈", "nominal_atomic_percent": {"Fe": 82.0, "Nb": 18.0}, "how_its_cells_were_made": "The learned potential PET-OMat-S 1.0 cooled 4 melts of about 100 atoms (starting temperature 1500 to 1700 K) at 13 to 41 K/ps, with its pressure corrected to DFT's, to 45% of their starting temperature, and then to 300 K in a few ps. VASP, in r²SCAN at one k-point, with collinear spin from a ferromagnetic start, then relaxed each glass's atoms and volume at 0 K. So fast a quench leaves more disorder than a real glass has, and the composition may really crystallise or unmix.", "cell": "Number 3 of 4. One cell's values scatter about the glass's.", "atoms_in_the_cell": {"Fe": 82, "Nb": 18}, "structure": {"method": "A learned potential's quench, relaxed in r²SCAN by VASP.", "cubic_cell_side_angstrom": 10.939, "positions_angstrom": {"Fe": [[7.14, 2.09, 3.89], [1.99, 10.21, 0.57], [5.94, 1.52, 6.12], [4.51, 2.8, 2.39], [8.22, 7.97, 1.19], [10.89, 0.39, 1.46], [3.51, 4.95, 8.34], [6.29, 8.03, 10.47], [4.01, 8.03, 6.13], [6.12, 4.45, 2.25], [8.56, 6.56, 5.01], [10.11, 5.95, 1.42], [7.45, 8.17, 3.63], [7.26, 1.99, 8.58], [5.6, 3.61, 5.07], [1.61, 7.82, 4.22], [2.36, 0.34, 9.33], [7.78, 4.34, 4.33], [6.69, 0.18, 10.13], [2.81, 6.06, 10.4], [0.1, 9.56, 4.98], [7.87, 2.86, 6.42], [0.58, 1.85, 8.79], [10.08, 5.02, 3.72], [5.93, 6.94, 1.79], [6.78, 1.36, 1.51], [10.22, 7.53, 3.28], [9.66, 3.08, 8.37], [6.05, 6.11, 4.26], [7.03, 10.36, 4.64], [7.12, 5.25, 6.5], [3.18, 1.98, 4.59], [9.99, 4.3, 10.64], [7.18, 10.72, 7.27], [4.01, 7.78, 0.55], [1.02, 9.54, 2.72], [6.24, 3.08, 10.78], [8.7, 6.8, 7.45], [1.35, 4.78, 0.93], [1.66, 6.35, 8.15], [10.78, 2.09, 6.49], [0.44, 6.45, 10.32], [1.45, 5.55, 3.27], [2.49, 5.85, 5.83], [1.19, 3.99, 7.22], [3.48, 3.43, 6.42], [5.25, 5.55, 10.5], [9.18, 0.64, 8.48], [1.69, 8.3, 6.74], [3.61, 4.48, 4.11], [9.01, 8.89, 5.96], [8.59, 10.46, 0.48], [1.73, 7.33, 1.5], [4.15, 7.37, 8.66], [8.97, 6.78, 10.01], [10.36, 5.41, 8.38], [4.99, 10.34, 6.13], [3.03, 2.63, 8.85], [10.62, 7.97, 8.41], [8.44, 3.64, 1.98], [10.78, 3.22, 2.15], [9.58, 2.8, 4.38], [2.56, 0.75, 2.46], [6.51, 6.57, 8.58], [3.72, 5.32, 1.7], [3.26, 9.79, 7.69], [4.77, 5.71, 6.33], [5.22, 8.94, 4.05], [2.22, 3.18, 2.54], [8.05, 6.06, 2.67], [9.6, 4.46, 6.23], [3.63, 3.69, 10.9], [4.31, 9.79, 10.18], [3.52, 9.51, 2.25], [10.9, 10.69, 10.01], [7.97, 4.62, 8.88], [1.13, 3.68, 4.85], [1.31, 4.2, 9.54], [7.56, 5.39, 0.34], [2.27, 1.29, 6.82], [8.99, 1.32, 2.57], [5.66, 9.19, 8.36]], "Nb": [[0.55, 1.07, 4.04], [0.04, 6.56, 5.88], [5.0, 0.59, 3.52], [3.76, 7.09, 3.52], [8.33, 9.08, 8.96], [9.24, 9.88, 3.05], [0.41, 10.36, 7.39], [4.28, 1.06, 0.51], [1.38, 2.04, 0.26], [6.6, 8.06, 6.26], [10.56, 8.65, 0.56], [2.71, 10.09, 4.9], [6.13, 9.68, 1.6], [9.04, 1.95, 10.81], [8.97, 0.58, 5.58], [1.93, 8.58, 9.59], [5.61, 3.74, 8.08], [4.81, 0.86, 8.39]]}}, "density": {"method": "The volume that VASP's r²SCAN gave after the learned potential's quench.", "known_error": "Against 31 measured amorphous metals it was 3% high on average, and its root-mean-square error in a change was 9%.", "g_per_cm3": 7.93}}